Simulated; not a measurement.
{"formula": "AgPdCl3", "space_group": "C2/m", "property": "band gap", "method": {"name": "HSE06, without phonons or spin–orbit coupling, but for the values that name the coupling", "program": "dft", "known_error": "We have no test on such crystals, and in our tests on nine compounds of Pd, Pt or Ir without moments, none an oxide, fluoride or chloride, HSE06 missed the measured gap by 0.3 eV on average, either way."}, "notes": ["HSE06's band edges were sought on its k-mesh, at points where the ground state's bands lie at or near their edges, and where its own levels pointed to a narrower gap. So a place that symmetry doesn't fix is usually taken from those bands, and is only rough.", "Coordinates of k are in the reciprocal axes of the conventional cell."], "structure": {"cell": {"a": 11.234, "b": 10.242, "c": 3.858, "beta": 96.42}, "sites": [["Ag", "4i", 0.1145, 0, 0.7202], ["Pd", "4g", 0, 0.3336, 0], ["Cl", "4i", 0.373, 0, 0.7701], ["Cl", "8j", 0.133, 0.1769, 0.2263]], "relaxed_in": "r²SCAN+rVV10", "starting_structure": "a calculated one from the Alexandria database"}, "values": {"band_gap_eV": 1.99, "gap_type": "indirect, but nearly direct", "valence_top_at": "near k = (0.04, 0.41, 0)", "conduction_bottom_at": "Γ", "least_direct_gap_eV": 2.01, "least_direct_gap_at": "Γ", "band_gap_with_spin_orbit_eV": 1.98}, "ground_state": {"method": "r²SCAN+rVV10", "program": "dft", "energy_above_hull_meV_per_atom": 34, "band_gap_eV": 0.8, "magnetic_order": "none"}, "notes_on_the_results": {"notes": ["At their nearest, the two edges' k-points lie 0.25 Å⁻¹ apart.", "The gap with spin–orbit coupling is HSE06's, less the 0.01 eV that the coupling takes from the gap in r²SCAN on this structure.", "The remaining notes are on the crystal's structure and ground state.", "The crystal's relaxation began in space group P-1 with 10 atoms in the primitive cell, and ended within 0.03 Å of the higher symmetry of space group C2/m.", "The crystal's strongest bonds, judged by their lengths, formed chains before its relaxation, and now form a three-dimensional network."]}, "run_times": {"this_property": ["HSE06 single point with band energies (10 atoms, 72 k-points, bands at 8 k-points): 70 s on 16 vCPUs (Intel Xeon).", "r²SCAN single point (10 atoms, 48 k-points): 17 s on 4 vCPUs (Intel Xeon).", "r²SCAN single point (10 atoms, 180 k-points): 13 s on 16 vCPUs (Intel Xeon).", "r²SCAN single point with band energies, 2 runs (10 atoms, 96 k-points): 10 s (bands at 45 k-points) and 13 s (bands at 287 k-points) on 16 vCPUs (Intel Xeon).", "r²SCAN+SOC single point with band energies (10 atoms, 72 k-points, with a search for the band edges over many further k-points): 26 s on 16 vCPUs (Intel Xeon).", "Together these used 36 vCPU-minutes.", "Of these, the runs added for a study of the band edges with spin–orbit coupling (methods run: r²SCAN, r²SCAN+SOC) used 18 vCPU-minutes.", "A calculation may also rest on runs that weren't added for it."]}}